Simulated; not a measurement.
{"formula": "BaPdSnSb", "space_group": "Cmcm", "property": "Mössbauer parameters", "of": {"nucleus": "121Sb"}, "method": {"name": "r²SCAN+rVV10", "program": "dft", "known_error": "In our tests its isomer shifts missed 16 measured ones by 0.5 mm/s on average, and its quadrupole couplings missed 83 measured ones of various elements, three of them Sb's, by 10% in the median."}, "notes": ["The parameters are for atoms at rest. Velocities are for the γ ray of 37.13 keV. The coupling is eQVzz, for the ground level's tabulated quadrupole moment Q of −543 mb (Stone, IAEA, INDC(NDS)-0833, 2021).", "The isomer shift is against InSb, from the density at the nucleus by a straight line that is fitted to the measured shifts of 16 sites. In our tests that line put InSb itself at +0.47 mm/s, and not at zero. How well it ranks similar crystals hasn't been tested.", "Spin–orbit coupling is left out, which can move the gradients at and beside Sn and Sb. In our tests it moved some heavy elements' by next to nothing, and Bi's in Bi₂Se₃ by over half."], "values": {"sites": {"Sb": {"isomer_shift_mm_per_s": -0.67, "quadrupole_coupling_mm_per_s": 13.78, "Vzz_1e21_V_per_m2": -31.4, "asymmetry": 0.76, "Vzz_axis": "along a"}}}, "structure": {"cell": {"a": 4.819, "b": 19.092, "c": 4.816}, "sites": [["Ba", "4c", 0, 0.1048, 0.25], ["Pd", "4c", 0, 0.3166, 0.25], ["Sn", "4c", 0, 0.749, 0.25], ["Sb", "4c", 0, 0.4549, 0.25]], "relaxed_in": "r²SCAN+rVV10", "starting_structure": "a calculated one from the Open Quantum Materials Database"}, "ground_state": {"method": "r²SCAN+rVV10", "program": "dft", "energy_above_hull_meV_per_atom": 12, "magnetic_order": "none"}, "notes_on_the_results": {"notes": ["By Löwdin's projections, Sb's valence shell holds 1.60 s and 3.43 p electrons, of which the p orbital along the axis of Vzz holds 1.36 electrons, and the two across it 1.03 each on average. These counts move charge from anions to cations, so they compare only between sites with like neighbours, and to about 0.03 electron. In our tests such counts followed large changes of a gradient, but not always those of about 10%. In a few test crystals an s electron was worth about −19 mm/s of shift, and a p electron +1."]}, "run_times": {"this_property": ["r²SCAN+rVV10 single point with electric field gradients, 2 runs (8 atoms): 19 s (896 k-points) and 23 s (1,728 k-points) on 16 vCPUs (AMD EPYC).", "r²SCAN+rVV10 single point (8 atoms, 400 k-points): 41 s on 4 vCPUs (AMD EPYC).", "Together these used 14 vCPU-minutes."]}}